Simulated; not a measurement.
{"formula": "Sr2Rh4InBi3", "space_group": "P-4m2", "property": "orbital make-up of the electronic states", "method": {"name": "r²SCAN, with Löwdin's projections of the states", "program": "our DFT code", "known_error": "In our tests on 61 crystals, our DFT code and VASP agreed within 0.05 eV on a centre and 1 point on a share nine times in ten, but another choice of orbitals often changes a share by 10 to 60% of itself, and typically moves a centre by 0.1 eV, or by 0.3 for an early metal's d and 0.7 for a metal's p."}, "notes": ["Our DFT code projects the states on free atoms' orbitals, made orthogonal by Löwdin's method, and our own script averages over energy, so counts and shares are approximate.", "A shell's centre is the mean energy of the middle 80% of its filled states, over all its element's atoms, and its marks are the means around their 10% and 90% points. Its count includes its share of the bonds, so a formally empty shell has one too.", "Energies are from the Fermi level, and states are counted down to −12 eV, or −17 for In 5s, In 5p, Bi 6s and Bi 6p. A shell may have gaps between its marks, so its centre is a mean and needn't be a level. Weight in a distant band can pull a mark far out, and the centre too.", "Densities of states are of both spins, and are converged to about 5%, except beside narrow peaks and in dips. Those at the Fermi level are averaged over about 0.1 eV, so beside a steep edge they take in its tail.", "The rest of the states lies in shells that aren't named, such as most elements' outer s, or in no orbital, as between the atoms. Most metals' empty p shells aren't projected on, so their neighbours' counts and shares take in part of that weight.", "The empty d shell of Sr is projected on for the shares, and not for the counts.", "The d shell of Sr is wide enough to take in part of the neighbours' states, so its weight at the Fermi level can be too high.", "These states are calculated without spin–orbit coupling, which would split Bi 6p and In 5p."], "caution": "The crystal's structure or ground state is in some doubt; see the notes after the results.", "structure": {"cell": {"a": 4.623, "c": 10.998}, "sites": [["Sr", "2g", 0, 0.5, 0.2474], ["Rh", "1a", 0, 0, 0], ["Rh", "1b", 0.5, 0.5, 0], ["Rh", "2g", 0, 0.5, 0.6281], ["In", "1c", 0.5, 0.5, 0.5], ["Bi", "1d", 0, 0, 0.5], ["Bi", "2g", 0, 0.5, 0.8708]], "relaxed_in": "r²SCAN", "starting_structure": "a calculated one from the Alexandria database"}, "values": {"filled_shells": {"Rh 4d": {"electrons_per_atom": 8.6, "centre_eV": -2.21, "lower_mark_eV": -3.9, "upper_mark_eV": -1.0}, "In 5s": {"electrons_per_atom": 1.3, "centre_eV": -5.86, "lower_mark_eV": -7.2, "upper_mark_eV": -2.0}, "In 5p": {"electrons_per_atom": 2.1, "centre_eV": -2.8, "lower_mark_eV": null, "upper_mark_eV": -0.4}, "Bi 6s": {"electrons_per_atom": 1.7, "centre_eV": -11.59, "lower_mark_eV": -12.0, "upper_mark_eV": -7.8}, "Bi 6p": {"electrons_per_atom": 3.5, "centre_eV": -3.47, "lower_mark_eV": -5.0, "upper_mark_eV": -0.8}}, "states_at_the_fermi_level_per_eV_per_atom": 0.65, "mean_states_per_eV_per_atom_in_ranges_from_the_fermi_level": {"−1.5 to 0 eV": 0.67, "−0.3 to 0 eV": 0.72, "0 to 0.3 eV": 0.6, "0 to 1.5 eV": 0.49}, "shares_at_the_fermi_level_percent": {"Rh 4d": 45, "Bi 6p": 22, "Sr 4d": 14, "In 5p": 9, "Bi 6s": 2, "In 5s": 1, "the rest": 7}, "states_at_the_fermi_level_per_eV_per_atom_of_its_element": {"Sr 4d": 0.47, "Rh 4d": 0.74, "In 5s": 0.063, "In 5p": 0.57, "Bi 6s": 0.04, "Bi 6p": 0.48}}, "ground_state": {"method": "r²SCAN", "program": "our DFT code", "energy_above_hull_meV_per_atom": 48, "magnetic_order": "antiferromagnetic", "kind_of_order_is_decided_in_this_method": false}, "notes_on_the_results": {"notes": ["Part of In 5p lies far down, among the s bands, which pull its lower mark down to −8.0 eV, so that isn't given as a value.", "Within 1.5 eV of the Fermi level the density of states, per eV and atom and averaged over about 0.1 eV, is highest (1.35) at the lower end of that range. Within 1.5 eV of the Fermi level it is lowest (0.33) at +1.30 eV.", "The remaining notes are on the crystal's structure and ground state.", "The magnetic order is undecided, since the lowest states are too close to rank with confidence. DFT often gives a metal weak moments that the real one lacks, so this one's may not be real."]}, "run_times": {"this_property": ["Our DFT code, r²SCAN single point with density of states, 2 runs (20 atoms, 192 k-points, 588-point k-mesh for the density of states, spin-polarised): 2.3 to 2.4 min each on 16 vCPUs (AMD EPYC).", "Of these, the runs added for the analysis of the shells (methods run: r²SCAN) used 37 vCPU-minutes.", "Of these, the runs added for the analysis of the Fermi level (methods run: r²SCAN) used 39 vCPU-minutes.", "A calculation may also rest on runs that weren't added for it."]}}